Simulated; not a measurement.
{"formula": "K5UO6", "space_group": "C2/m", "property": "band gap", "method": {"name": "HSE06, without phonons or spin–orbit coupling, but for the values that name the coupling", "program": "dft", "known_error": "We have no test on such magnets, and in our tests on 44 magnetic insulators of 3d metals HSE06 missed the measured gap by 0.7 eV on average."}, "notes": ["Whether the gap is direct is judged in the zone of the magnetic cell, which is twice as large as the crystal's primitive cell and folds its bands.", "That is with the moments along c, and is only an estimate, since a magnet's band edges may be other states in the two methods.", "The remaining notes are on the crystal's structure and ground state.", "r²SCAN can choose the wrong magnetic order, or give one to a crystal that really has none."], "values": {"band_gap_eV": 1.12, "gap_type": "direct", "least_direct_gap_eV": 1.12, "band_gap_with_spin_orbit_eV": 1.02, "sizes_of_the_largest_moments_within_atomic_spheres_μB": {"O": 0.16}}, "structure": {"cell": {"a": 6.481, "b": 11.09, "c": 6.465, "beta": 110.1}, "sites": [["K", "2a", 0, 0, 0], ["K", "4g", 0, 0.329, 0], ["K", "4h", 0, 0.1659, 0.5], ["U", "2d", 0, 0.5, 0.5], ["O", "4i", 0.3151, 0, 0.7018], ["O", "8j", 0.1972, 0.3703, 0.7066]], "relaxed_in": "r²SCAN", "starting_structure": "a calculated one from the Alexandria database"}, "ground_state": {"method": "r²SCAN", "program": "dft", "energy_above_hull_meV_per_atom": 40, "band_gap_eV": 0.32, "band_gap_with_spin_orbit_eV": 0.22, "magnetic_order": "antiferromagnetic", "kind_of_order_is_decided_in_this_method": false}, "notes_on_the_results": {"notes": ["The gap with spin–orbit coupling is HSE06's, less the 0.10 eV that the coupling takes from the gap in r²SCAN on this structure.", "The coupling changes the ground state's gap by at most a third, and on average narrows its direct gaps by under a third of the least one, so the bands are taken not to be inverted by it.", "The remaining notes are on the crystal's structure and ground state.", "The magnetic order is undecided, since the lowest states are too close to rank with confidence. Each spin is spread over several atoms or lies between them. The spin density's absolute value adds up to 1.22 μB per formula unit, and the moments within atomic spheres, without their signs, to 0.88. The state that counts as parallel spins has a net moment of 1.00 μB per formula unit."]}, "run_times": {"this_property": ["HSE06 single point with band energies (24 atoms, 24 k-points, bands at 6 k-points, spin-polarised): 18 min on 16 vCPUs (Intel Xeon)."]}}